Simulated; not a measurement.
{"formula": "PrPdIn2", "space_group": "I4mm", "property": "plasma frequency and Fermi velocity", "method": {"name": "r²SCAN", "program": "Our DFT code and BoltzTraP2 26.3.1", "known_error": "In our tests on 28 metals, its plasma frequencies missed the measured ones by 13% in the median and were mostly too high, most of all in the magnets Fe and FeSn, at 1.7 and 2.6 times the measured."}, "notes": ["BoltzTraP2 interpolated the bands from 430 irreducible k-points. The sums over the Fermi surface are at 300 K, without spin–orbit coupling. The plasma frequency is Drude's, unscreened. All electrons are taken to have one mean free path λ, which isn't calculated. Correlations that make electrons heavier are left out.", "The remaining notes are on the crystal's structure and ground state.", "A real form can lie above another if it is made at high pressure or temperature. DFT can also misrank two forms, as r²SCAN puts rutile above anatase, and hcp Co above bcc.", "Pr is calculated as trivalent, with its 4f electrons held in the core, so their moment and levels are left out. Its PAW file is pslibrary's, regenerated with an added f projector that was set by agreement with VASP."], "structure": {"cell": {"a": 14.116, "c": 9.31}, "sites": [["Pr", "2a", 0, 0, 0], ["Pr", "2a", 0, 0, 0.4675], ["Pr", "8c", 0.2032, 0.2032, 0.5897], ["Pr", "8d", 0.2793, 0, 0.0748], ["Pd", "4b", 0, 0.5, 0.3452], ["Pd", "8c", 0.16, 0.16, 0.9247], ["Pd", "8d", 0.219, 0, 0.4344], ["In", "8c", 0.1341, 0.1341, 0.2449], ["In", "8d", 0.164, 0, 0.7433], ["In", "8d", 0.3834, 0, 0.5985], ["In", "16e", 0.1399, 0.3525, 0.3389]], "relaxed_in": "r²SCAN", "starting_structure": "a measured one from the Crystallography Open Database"}, "values": {"plasma_frequency_eV": 1.29, "rms_fermi_velocity_1e5_m_per_s": 1.87, "resistivity_times_mean_free_path_1e-16_ohm_m2": 60.1, "lowest_plasma_frequency_eV": 1.21, "highest_plasma_frequency_eV": 1.45, "resistivity_times_mean_free_path_along_best_axis_1e-16_ohm_m2": 50.5, "resistivity_times_mean_free_path_along_worst_axis_1e-16_ohm_m2": 66.4}, "ground_state": {"method": "r²SCAN", "program": "our DFT code", "energy_above_hull_meV_per_atom": 7, "magnetic_order_without_4f_moments": "none"}, "notes_on_the_results": {"notes": ["The plasma frequency is 1.21 eV in the ab plane and 1.45 along c, with a root mean square of 1.29. On their own k-mesh, these sums have 0.43 states per eV and atom at the Fermi level.", "The resistivity times λ is 66.4 × 10⁻¹⁶ Ω m² in the ab plane and 50.5 along c, with a harmonic mean of 60.1.", "The remaining notes are on the crystal's structure and ground state.", "The crystal lies 7 meV per atom above another structure of this formula, one built by analogy with a form of LaPdIn₂, in space group Cmcm."]}, "run_times": {"this_property": ["Our DFT code, r²SCAN single point with band energies, 9 runs (40 atoms, 48 k-points): from 40 s (bands at 17 k-points) to 12 min (bands at 320 k-points) on 16 vCPUs (Intel Xeon), summing to 66 min.", "BoltzTraP2, band interpolation and Boltzmann transport, 5 runs (40 atoms, 13 bands): from 2 s (17 irreducible k-points) to 4 s (430 irreducible k-points) on 4 vCPUs (AMD EPYC), summing to 15 s.", "Together these used 18 vCPU-hours."]}}